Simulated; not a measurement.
{"formula": "Na3Mn2SbO6", "space_group": "C2/m", "property": "phonon spectrum", "method": {"name": "harmonic phonons by finite displacements in r²SCAN+U", "program": "The DFT code for the forces and phonopy 4.13 for the interpolation, with our own scripts for the force constants and sums", "known_error": "In our tests of r²SCAN on magnetic insulators, mostly with a U, the highest optical frequency at Γ, without any longitudinal shift, was typically 1% from the measured one and at worst 35% (17 crystals), and the entropy, which lacks the spins' part, up to 22% too low (4)."}, "notes": ["The force constants are from frozen waves at 6 distinct wavevectors, on a superlattice that is at least 10 Å across.", "The LO–TO splitting is from Born charges and ε∞ found by perturbation theory with PBEsol+U, on the crystal as relaxed in PBEsol+U, with a U of 3.9 eV on Mn, so the longitudinal modes and the highest frequency are less sure than the rest.", "The optical frequencies at Γ are without the shift of the longitudinal modes.", "The sums over the modes are given whether or not the crystal survives to each temperature, and leave out anharmonicity, thermal expansion and the spins' part.", "An instability between the calculated wavevectors could be missed, as could a weak one to a uniform strain.", "The Debye temperature is that of a Debye spectrum with the same mean frequency, and can lie far from the usual one, which rests on the sound waves.", "The dispersion's lines are in the reciprocal axes of the conventional cell, and run from Γ up to the wave that doubles the primitive cell. A point with * is interpolated, which is least sure for the lowest branches, and can make a real mode imaginary. At ζ = 0 the longitudinal modes have their shift for that direction.", "Wavevectors q are in the reciprocal axes of the conventional cell. After ≡ comes the shortest equivalent one.", "The values leave out spin–orbit coupling.", "The remaining notes are on the crystal's structure and ground state.", "In our tests on oxides of divalent Mn or Ni, the gap in r²SCAN with a U was mostly too narrow, by up to 1.8 eV.", "r²SCAN+U can choose the wrong magnetic order, or give one to a crystal that really has none."], "structure": {"cell": {"a": 5.502, "b": 9.498, "c": 5.689, "beta": 109.13}, "sites": [["Na", "2a", 0, 0, 0], ["Na", "4g", 0, 0.3285, 0], ["Mn", "4h", 0, 0.1663, 0.5], ["Sb", "2d", 0, 0.5, 0.5], ["O", "4i", 0.2651, 0, 0.7063], ["O", "8j", 0.2224, 0.3471, 0.7102]], "relaxed_in": "r²SCAN+U (U = 1.7 eV on Mn)", "starting_structure": "a measured one from the Crystallography Open Database"}, "values": {"has_imaginary_modes": false, "highest_frequency_cm-1": 612, "optical_frequencies_at_gamma_cm-1": [120, 142, 147, 162, 190, 201, 205, 212, 227, 229, 232, 247, 250, 267, 285, 286, 288, 311, 323, 326, 363, 366, 414, 426, 430, 433, 470, 475, 483, 521, 537, 543, 596], "highest_longitudinal_frequency_at_gamma_cm-1": 612, "frequencies_at_zone_boundary_cm-1": {"q = (0, 0, 1/2)": [70, 73, 114, 132, 136, 143, 150, 180, 204, 208, 216, 224, 224, 240, 244, 247, 266, 285, 288, 295, 317, 321, 323, 358, 367, 429, 429, 431, 456, 470, 473, 498, 536, 542, 599, 600], "q = (1, 0, 0) ≡ (0, 1, 0)": [91, 109, 120, 123, 149, 154, 158, 171, 182, 198, 201, 202, 229, 233, 242, 250, 267, 276, 287, 289, 292, 338, 348, 370, 389, 394, 414, 444, 474, 484, 487, 509, 522, 549, 597, 603], "q = (1/2, 1/2, 0)": [100, 108, 116, 145, 153, 155, 159, 170, 181, 198, 198, 208, 220, 238, 252, 257, 268, 273, 278, 288, 306, 337, 346, 361, 388, 399, 423, 439, 465, 480, 500, 519, 529, 533, 592, 602], "q = (1/2, 1/2, 1/2)": [110, 118, 120, 133, 141, 154, 163, 174, 177, 185, 197, 200, 218, 225, 254, 261, 267, 279, 285, 285, 288, 343, 348, 361, 384, 397, 415, 453, 465, 480, 496, 511, 537, 547, 573, 604], "q = (1, 0, 1/2) ≡ (0, 1, 1/2)": [121, 123, 126, 127, 157, 159, 160, 171, 173, 180, 194, 216, 232, 233, 248, 254, 256, 269, 287, 296, 300, 343, 344, 353, 390, 397, 414, 456, 464, 483, 511, 515, 541, 545, 554, 601]}, "dispersion_cm-1": {"(ζ, 0, 0)": {"ζ = 0": [0, 0, 0, 122, 142, 148, 161, 190, 201, 208, 220, 227, 229, 232, 247, 250, 270, 285, 286, 303, 311, 326, 332, 366, 410, 426, 430, 433, 470, 473, 475, 483, 530, 537, 596, 609], "ζ = 1/2*": [98, 107, 119, 142, 153, 154, 161, 162, 179, 192, 201, 225, 229, 237, 242, 253, 267, 277, 280, 282, 299, 350, 351, 364, 379, 391, 417, 446, 467, 483, 497, 516, 522, 545, 589, 605], "ζ = 1": [91, 109, 120, 123, 149, 154, 158, 171, 182, 198, 201, 202, 229, 233, 242, 250, 267, 276, 287, 289, 292, 338, 348, 370, 389, 394, 414, 444, 474, 484, 487, 509, 522, 549, 597, 603]}, "(0, ζ, 0)": {"ζ = 0": [0, 0, 0, 120, 142, 147, 162, 190, 201, 205, 212, 227, 229, 232, 250, 267, 271, 285, 286, 289, 311, 323, 339, 363, 414, 426, 430, 433, 470, 475, 482, 483, 521, 543, 596, 608], "ζ = 1/2*": [50, 65, 112, 117, 143, 148, 179, 180, 184, 196, 199, 203, 230, 235, 255, 263, 267, 280, 285, 292, 297, 335, 350, 375, 384, 404, 422, 453, 463, 476, 490, 502, 517, 546, 597, 606], "ζ = 1": [91, 109, 120, 123, 149, 154, 158, 171, 182, 198, 201, 202, 229, 233, 242, 250, 267, 276, 287, 289, 292, 338, 348, 370, 389, 394, 414, 444, 474, 484, 487, 509, 522, 549, 597, 603]}, "(0, 0, ζ)": {"ζ = 0": [0, 0, 0, 126, 142, 152, 161, 190, 201, 206, 213, 227, 229, 232, 247, 250, 270, 285, 286, 311, 314, 326, 333, 363, 366, 426, 430, 433, 457, 470, 475, 483, 537, 541, 596, 596], "ζ = 1/4*": [46, 48, 89, 122, 142, 149, 151, 192, 193, 207, 222, 222, 227, 230, 243, 261, 262, 289, 291, 307, 308, 322, 328, 362, 365, 426, 431, 432, 455, 472, 476, 490, 536, 542, 598, 598], "ζ = 1/2": [70, 73, 114, 132, 136, 143, 150, 180, 204, 208, 216, 224, 224, 240, 244, 247, 266, 285, 288, 295, 317, 321, 323, 358, 367, 429, 429, 431, 456, 470, 473, 498, 536, 542, 599, 600]}}, "density_of_states": {"bin_width_cm-1": 40, "percent_of_modes": [0, 1, 5, 11, 11, 9, 12, 8, 6, 7, 4, 6, 8, 5, 3, 2]}, "mean_frequency_cm-1": 310, "mean_frequency_by_element_cm-1": {"Na": 213, "Mn": 192, "Sb": 233, "O": 410}, "debye_temperature_of_the_mean_frequency_K": 594, "widest_gap_cm-1": 0, "zero_point_energy_meV_per_atom": 57.6, "vibrational_free_energy_meV_per_atom": {"50 K": 57, "100 K": 56, "200 K": 47, "298 K": 30, "600 K": -62, "1000 K": -239}, "vibrational_entropy_J_per_K_mol_atoms": {"50 K": 0.9, "100 K": 4.5, "200 K": 13.2, "298 K": 20.6, "600 K": 36.2, "1000 K": 48.5}, "isochoric_heat_capacity_J_per_K_mol_atoms": {"50 K": 2.5, "100 K": 8.5, "200 K": 16.7, "298 K": 20.4, "600 K": 23.6, "1000 K": 24.4}, "isochoric_specific_heat_at_298_K_J_per_g_K": 0.616, "mean_on_site_force_constant_N_per_m": {"Na": 67, "Mn": 139, "Sb": 559, "O": 172}, "rms_displacement_along_one_axis_at_298_K_Å": {"Na": 0.102, "Mn": 0.077, "Sb": 0.059, "O": 0.078}, "rms_displacement_along_one_axis_at_0_K_Å": {"Na": 0.062, "Mn": 0.043, "Sb": 0.03, "O": 0.055}, "rms_displacement_by_axis_at_298_K_Å": {"Na": {"a": 0.109, "b": 0.101, "c": 0.099}, "Mn": {"a": 0.072, "b": 0.071, "c": 0.087}, "Sb": {"a": 0.057, "b": 0.057, "c": 0.064}, "O": {"a": 0.077, "b": 0.076, "c": 0.08}}}, "ground_state": {"method": "r²SCAN+U", "program": "dft", "energy_above_hull_meV_per_atom": 0, "magnetic_order": "antiferromagnetic"}, "notes_on_the_results": {"notes": ["The zone's boundary is listed only where a wave doubles the cell. The softest mode there has 39% of its kinetic energy on Sb, 37% on Mn and 23% on O, and moves the atoms mostly along b.", "The spectrum has no gap wider than 6 cm⁻¹.", "The forces are those of its calculated antiferromagnetic order at 0 K."]}, "run_times": {"this_property": ["r²SCAN+U single point, 99 runs (spin-polarised): from 16 s (12 atoms, 192 k-points) to 51 s (24 atoms, 96 k-points) on 16 vCPUs, summing to 50 min.", "PBEsol+U single point, 2 runs (12 atoms, spin-polarised): 13 s (64 k-points) and 36 s (256 k-points) on 4 vCPUs (AMD EPYC).", "PBEsol+U relaxation (12 atoms, 64 k-points, spin-polarised, 6 steps): 21 s on 4 vCPUs (AMD EPYC).", "PBEsol+U single point with band energies (12 atoms, 256 k-points, bands at 151 k-points, spin-polarised): 20 s on 16 vCPUs (AMD EPYC).", "PBEsol+U single point with band energies (12 atoms, 256 k-points, bands at 16 k-points, spin-polarised): 31 s on 4 vCPUs (AMD EPYC).", "PBEsol+U DFPT permittivity and Born charges with their ground state (12 atoms, 180 k-points, further k-points of its own for the field's response, spin-polarised): 72 s on 16 vCPUs (AMD EPYC).", "phonopy, phonon spectrum and thermal properties from given force constants (12 atoms): 4 s on 4 vCPUs (AMD EPYC).", "phonopy, phonon density of states from given force constants (12 atoms): 3 s on 4 vCPUs (AMD EPYC).", "phonopy, phonon dispersion from given force constants (12 atoms): 2 s on 4 vCPUs (AMD EPYC).", "Together these used 14 vCPU-hours."]}}